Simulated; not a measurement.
{"formula": "Na2AgSb", "space_group": "Cmcm", "property": "Bader charges", "method": {"name": "r²SCAN+rVV10, with Bader's analysis of the density", "program": "our DFT code", "known_error": "In our tests on over 100 crystals, our DFT code's and VASP's mean charges of an element differed by 0.01 e in the median, and by about 0.3 e at most, in perchlorates, where our DFT code's match a calculation with all the electrons."}, "notes": ["A Bader charge is not an oxidation state: in a salt it's usually smaller, and in an alloy it also counts how the atoms share the space.", "Our own script averages the atoms' charges, and gives any maximum of the density on a bond between two like atoms of a non-metal or metalloid to those atoms.", "The values leave out spin–orbit coupling.", "The remaining notes are on the crystal's structure and ground state.", "Without spin–orbit coupling, a narrow gap in r²SCAN+rVV10 of a compound of Sb, Te, Hg or Tl can be too wide as well as too narrow."], "caution": "The crystal's structure or ground state is in some doubt; see the notes after the results.", "values": {"mean_charges_e": {"Na": 0.81, "Ag": -0.37, "Sb": -1.26}, "mean_basin_volumes_Å3": {"Na": 10.7, "Ag": 31.0, "Sb": 50.3}}, "structure": {"cell": {"a": 9.162, "b": 7.866, "c": 5.701}, "sites": [["Na", "8g", 0.1776, 0.3509, 0.25], ["Ag", "4a", 0, 0, 0], ["Sb", "4c", 0, 0.7084, 0.25]], "relaxed_in": "r²SCAN+rVV10", "starting_structure": "a measured one from the Crystallography Open Database"}, "ground_state": {"method": "r²SCAN+rVV10", "program": "our DFT code", "energy_above_hull_meV_per_atom": 0, "magnetic_order": "none"}, "notes_on_the_results": {"notes": ["The remaining notes are on the crystal's structure and ground state.", "Learned potentials relaxed some other structures of this formula and put them higher, and DFT didn't calculate them, so one may still be lower."]}, "run_times": {"this_property": ["Our DFT code, r²SCAN+rVV10 single point with Bader charges (8 atoms, 180 k-points): 16 s on 4 vCPUs (AMD EPYC)."]}}